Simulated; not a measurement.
{"formula": "SrZnGaAl2", "space_group": "Imm2", "property": "electric field gradients and quadrupole couplings", "method": {"name": "r²SCAN", "program": "dft", "known_error": "In our tests on 74 crystals, 83 quadrupole couplings of various elements lay typically 10% from the measured ones, and within 25% four times in five, though small ones can be far off."}, "notes": ["The gradients are for atoms at rest. Vzz is the tensor's principal value of largest size. A coupling is the size of eQVzz/h, for the isotope's tabulated quadrupole moment Q (Stone, IAEA, INDC(NDS)-0833, 2021). A site's number counts its element's sites in the structure's order."], "caution": "Some of these results are doubtful; see the notes after them.", "structure": {"cell": {"a": 4.287, "b": 4.337, "c": 11.235}, "sites": [["Sr", "2a", 0, 0, 0], ["Zn", "2b", 0, 0.5, 0.2533], ["Ga", "2a", 0, 0, 0.3883], ["Al", "2a", 0, 0, 0.6181], ["Al", "2b", 0, 0.5, 0.7552]], "relaxed_in": "r²SCAN", "starting_structure": "a calculated one from the Alexandria database"}, "values": {"sites": {"Sr": {"Vzz_1e21_V_per_m2": 2.06, "asymmetry": 0.06, "isotope": "87Sr", "quadrupole_coupling_size_MHz": 15.2, "highest_NQR_line_MHz": 2.53}, "Zn": {"Vzz_1e21_V_per_m2": -3.43, "asymmetry": 0.02, "isotope": "67Zn", "quadrupole_coupling_size_MHz": 10.1, "highest_NQR_line_MHz": 3.03}, "Ga": {"Vzz_1e21_V_per_m2": 2.29, "asymmetry": 0.54, "isotope": "69Ga", "quadrupole_coupling_size_MHz": 9.46, "highest_NQR_line_MHz": 4.96}, "Al1": {"Vzz_1e21_V_per_m2": 0.64, "asymmetry": 0.97, "Vzz_axis": "along a", "isotope": "27Al", "quadrupole_coupling_size_MHz": 2.26, "highest_NQR_line_MHz": 0.602}, "Al2": {"Vzz_1e21_V_per_m2": -1.94, "asymmetry": 0.08, "Vzz_axis": "along c", "isotope": "27Al", "quadrupole_coupling_size_MHz": 6.88, "highest_NQR_line_MHz": 2.06}}}, "ground_state": {"method": "r²SCAN", "program": "dft", "energy_above_hull_meV_per_atom": 48, "magnetic_order": "none"}, "notes_on_the_results": {"notes": ["By Löwdin's projections, Al1's p orbital along the axis of Vzz holds 0.92 electrons, and the two across it 0.78 each on average; Al2's p orbital along the axis of Vzz holds 0.80 electrons, and the two across it 0.75 each on average. These counts move charge from anions to cations, so they compare only between sites with like neighbours, and to about 0.03 electron. In our tests an imbalance of under 0.2 electron followed the gradient poorly.", "At Sr, Zn and Ga, a coarser mesh of k-points may change the gradient by up to a quarter, or by 0.04 × 10²¹ V/m² where it is small.", "Where the asymmetry is near 1, Vzz's sign and axis say little.", "The remaining notes are on the crystal's structure and ground state.", "The crystal lies 48 meV per atom above another structure of this formula, one from OQMD in space group I4mm."]}, "run_times": {"this_property": ["r²SCAN single point with electric field gradients (5 atoms, 3,840 k-points): 11 s on 16 vCPUs (AMD EPYC).", "r²SCAN single point with electric field gradients (5 atoms, 1,920 k-points): 24 s on 4 vCPUs (AMD EPYC).", "r²SCAN single point (5 atoms, 864 k-points): 23 s on 4 vCPUs (AMD EPYC).", "Together these used 6.1 vCPU-minutes."]}}